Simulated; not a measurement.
{"formula": "CsRbC2", "space_group": "Pnma", "property": "effective masses", "method": {"name": "r²SCAN without spin–orbit coupling or phonons, as the bare bands' conductivity masses, averaged over each edge's carriers at 300 K", "program": "The DFT code and BoltzTraP2 26.3.1", "known_error": "We have no test on bands as narrow as its holes', whose masses depend strongly on the functional, and whose real carriers often hop as small polarons, while in our tests the electrons' masses of 12 semiconductors were 8% off HSE06's."}, "notes": ["A carrier's mass is the harmonic mean over directions.", "The distance to the next band is the least at one k-point, among the states within 0.1 eV of the edge.", "Coordinates of k are in the reciprocal axes of the conventional cell.", "The remaining notes are on the crystal's structure and ground state.", "The gap in r²SCAN is typically 20 to 30% too narrow, by our tests."], "caution": "Some of these results are doubtful; see the notes after them.", "values": {"electron_mass_mₑ": 1.4, "electron_masses_by_direction_mₑ": {"along b": 1.0, "along a": 1.1, "along c": 4.2}, "electron_density_of_states_mass_mₑ": 3.0, "effective_density_of_conduction_states_at_300_K_per_cm3": 1.3e+20, "conduction_bottom_at": "near k = (0, 0.49, 0.33)", "distance_to_the_next_conduction_band_eV": 0.0, "hole_mass_mₑ": 3.7, "hole_masses_by_direction_mₑ": {"along b": 1.9, "along a": 4.3, "along c": 16}, "hole_density_of_states_mass_mₑ": 8.4, "effective_density_of_valence_states_at_300_K_per_cm3": 6.1e+20, "valence_top_at": "near k = (0, 0.4, 0)", "distance_to_the_next_valence_band_eV": 0.0}, "structure": {"cell": {"a": 8.257, "b": 5.997, "c": 9.51}, "sites": [["Cs", "4c", 0.0292, 0.25, 0.1761], ["Rb", "4c", 0.1387, 0.25, 0.5885], ["C", "8d", 0.2371, 0.6449, 0.3941]], "relaxed_in": "r²SCAN", "starting_structure": "a calculated one from the Materials Project"}, "ground_state": {"method": "r²SCAN", "program": "dft", "energy_above_hull_meV_per_atom": 222, "magnetic_order": "none"}, "notes_on_the_results": {"notes": ["Two bands meet at the conduction bottom, to within 5 meV.", "HSE06 puts the valence top at Γ, so the holes' masses may differ from these."]}, "run_times": {"this_property": ["r²SCAN single point with band energies, 6 runs (16 atoms, 24 k-points): from 8 s (bands at 30 k-points) to 20 s (bands at 320 k-points) on 16 vCPUs (AMD EPYC), summing to 90 s.", "r²SCAN single point with band energies (16 atoms, 24 k-points, bands at 2 k-points): 11 s on 4 vCPUs (AMD EPYC).", "BoltzTraP2, band interpolation and Boltzmann transport (16 atoms, 8 bands, 534 irreducible k-points): 9 s on 4 vCPUs (Intel Xeon).", "Together these used 25 vCPU-minutes."]}}